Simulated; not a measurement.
{"formula": "TaNi2S3", "space_group": "P2_1/m", "property": "one free layer's structure and bands, and the energy to peel it off the crystal", "method": {"name": "r²SCAN+rVV10", "program": "dft", "known_error": "In our tests its exfoliation energies lay within the wide scatter of measurements for three crystals and 35% under the one measurement for a fourth, and of gapless layers only graphene has been compared, whose work function it put 0.3 eV too low."}, "notes": ["The layer's values leave out spin–orbit coupling.", "The shortest contact between the crystal's layers is S–S.", "The layer was relaxed with about 14 Å of vacuum between its images, keeping its symmetry, and wasn't tested for distortions or unstable vibrations. Its cell is converged to about 0.3% by its stress, with any steps made between relaxations in fixed cells.", "The space group and the ground state are the bulk crystal's, as are the sizes of the errors in the later notes, though their warnings about the method hold for the layer too."], "values": {"exfoliation_energy_meV_per_Å2": 23.6, "exfoliation_energy_meV_per_atom": 70, "layer_band_gap_eV": 0.0, "layer_states_at_fermi_level_per_eV_per_atom": 0.64, "layer_work_function_eV": 5.44, "layer_magnetic_order": "none", "layer_thickness_between_outermost_nuclei_Å": 3.23, "layer_strain_when_freed_percent": {"least": -0.7, "greatest": 0.0}, "layer_spacing_in_the_crystal_Å": 5.79, "shortest_contact_between_layers_Å": 3.43}, "structure": {"free_layer": {"layer_group_in_its_standard_setting": "p2_1/m11", "cell": {"a": 3.428, "b": 10.232, "gamma": 90.0}, "columns": ["element", "x", "y", "height_Å"], "atoms": [["Ni", 0.75, 0.9705, -0.846], ["Ni", 0.25, 0.4118, -0.008], ["Ni", 0.75, 0.5882, 0.008], ["Ni", 0.25, 0.0295, 0.846], ["Ta", 0.75, 0.2109, -0.17], ["Ta", 0.25, 0.7891, 0.17], ["S", 0.25, 0.088, -1.614], ["S", 0.75, 0.7555, -1.542], ["S", 0.75, 0.4081, -1.389], ["S", 0.25, 0.5919, 1.389], ["S", 0.25, 0.2445, 1.542], ["S", 0.75, 0.912, 1.614]], "relaxed_in": "r²SCAN+rVV10"}, "bulk_crystal": {"cell": {"a": 6.54, "b": 3.452, "c": 9.237, "beta": 101.2}, "sites": [["Ni", "2e", 0.0728, 0.25, 0.4252], ["Ni", "2e", 0.5905, 0.25, 0.0872], ["Ta", "2e", 0.2272, 0.25, 0.7051], ["S", "2e", 0.5726, 0.25, 0.8378], ["S", "2e", 0.7239, 0.25, 0.4908], ["S", "2e", 0.9459, 0.25, 0.1741]], "relaxed_in": "r²SCAN+rVV10", "starting_structure": "a calculated one from the Alexandria database"}}, "ground_state": {"method": "r²SCAN+rVV10", "program": "dft", "energy_above_hull_meV_per_atom": 102, "magnetic_order": "none"}, "run_times": {"this_property": ["r²SCAN+rVV10 single point, 13 runs (12 atoms): from 14 s (96 k-points, cell with vacuum) to 89 s (1,152 k-points) on 16 vCPUs (Intel Xeon), summing to 10 min.", "r²SCAN+rVV10 relaxation in a fixed cell, 4 runs (12 atoms, 96 k-points, cell with vacuum): from 15 s (6 steps) to 21 s (5 steps) on 16 vCPUs (Intel Xeon), summing to 72 s.", "r²SCAN+rVV10 single point with band energies (12 atoms, 96 k-points, bands at 137 k-points, cell with vacuum): 21 s on 16 vCPUs (Intel Xeon).", "Together these used 3.1 vCPU-hours."]}}